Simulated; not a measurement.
{"formula": "Li2MnSnCl8", "space_group": "P2/m", "property": "band gap", "method": {"name": "HSE06, without phonons or spin–orbit coupling, but for the values that name the coupling", "program": "dft", "known_error": "We have no test on such magnets, and in our tests on 44 magnetic insulators of 3d metals HSE06 missed the measured gap by 0.7 eV on average."}, "notes": ["Whether the gap is direct is judged in the zone of the magnetic cell, which is twice as large as the crystal's primitive cell and folds its bands.", "Excitations within a partly filled d shell can absorb light far below this gap.", "That is with the moments along c, and is only an estimate, since a magnet's band edges may be other states in the two methods.", "The remaining notes are on the crystal's structure and ground state.", "r²SCAN+U+rVV10 can choose the wrong magnetic order, or give one to a crystal that really has none."], "caution": "The crystal's structure or ground state is in some doubt; see the notes after the results.", "values": {"band_gap_eV": 2.68, "gap_type": "indirect", "least_direct_gap_eV": 2.73, "band_gap_with_spin_orbit_eV": 2.68, "sizes_of_the_largest_moments_within_atomic_spheres_μB": {"Mn": 4.43}}, "structure": {"cell": {"a": 5.835, "b": 7.503, "c": 6.104, "beta": 94.75}, "sites": [["Li", "2i", 0, 0.2315, 0], ["Mn", "1g", 0.5, 0, 0.5], ["Sn", "1h", 0.5, 0.5, 0.5], ["Cl", "2m", 0.228, 0, 0.1776], ["Cl", "2n", 0.2324, 0.5, 0.1711], ["Cl", "4o", 0.2758, 0.2632, 0.662]], "relaxed_in": "r²SCAN+U+rVV10 (U = 1.7 eV on Mn)", "starting_structure": "a calculated one from the Alexandria database"}, "ground_state": {"method": "r²SCAN+U+rVV10", "program": "dft", "energy_above_hull_meV_per_atom": 49, "band_gap_eV": 1.89, "band_gap_with_spin_orbit_eV": 1.89, "magnetic_order": "antiferromagnetic"}, "notes_on_the_results": {"notes": ["Spin–orbit coupling doesn't change the gap in r²SCAN+U+rVV10 on this structure, and so is taken not to change HSE06's.", "The remaining notes are on the crystal's structure and ground state.", "The crystal's strongest bonds, judged by their lengths, formed layers before its relaxation, and now form a three-dimensional network."]}, "run_times": {"this_property": ["HSE06 single point with band energies (24 atoms, 16 k-points, bands at 4 k-points, spin-polarised): 1.9 min on 32 vCPUs (Intel Xeon)."]}}